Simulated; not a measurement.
{"formula": "Cs2AgEuCl6", "space_group": "Fm-3m", "property": "magnetic ground state among collinear orders", "method": {"name": "r²SCAN+rVV10", "program": "dft", "known_error": "On compounds whose moments are Eu's in our tests, it told rightly whether a magnet has a net moment or is an antiferromagnet in 40 of 65, gave a net moment to 25 of the 51 antiferromagnets, and gave moments to all 6 that have no magnetic order. Its competing phases and elements may have used any of our builds. Put on one zero, their energies agreed within 0.13 meV per atom in nine of ten, but about one magnetic run in fifty ended in another state."}, "notes": ["The moments are spins alone, and a site's is that within a sphere whose radius is about 0.4 of its atom's shortest bond.", "The polarisation is averaged over about 0.1 eV.", "r²SCAN can make the volume of a compound of divalent Eu 5% too small. It also binds trivalent Eu too weakly, by about 0.6 eV for each Eu atom beyond its usual error, in our test against measurement."], "caution": "Some of these results are doubtful; see the notes after them.", "structure": {"cell": {"a": 10.683}, "sites": [["Cs", "8c", 0.25, 0.25, 0.25], ["Ag", "4a", 0, 0, 0], ["Eu", "4b", 0.5, 0.5, 0.5], ["Cl", "24e", 0.2483, 0, 0]], "relaxed_in": "r²SCAN+rVV10", "starting_structure": "a calculated one from the Alexandria database"}, "values": {"magnetic_order": "ferromagnetic", "kind_of_order_is_decided_in_this_method": false, "net_moment_μB_per_formula_unit": 6.0, "magnetisation_T": 0.23, "site_moments_μB": {"Ag": -0.14, "Eu": 6.27, "Cl": -0.04}, "spin_polarisation_at_fermi_level_percent": 100, "whole_band_gap_of_the_insulating_spin_eV": 4.71, "list_of_orders_from_another_structure_or_filling": [{"order": "parallel spins", "energy_meV_per_magnetic_atom": 0}, {"order": "spins opposed in 1/3 of the Eu–Eu pairs at 7.53 Å", "energy_meV_per_magnetic_atom": 7.6}, {"order": "spins opposed in all of the Eu–Eu pairs at 7.53 Å", "energy_meV_per_magnetic_atom": 8.4}]}, "ground_state": {"method": "r²SCAN+rVV10", "program": "dft", "energy_above_hull_meV_per_atom": 0}, "notes_on_the_results": {"notes": ["By their coarse meshes of k-points, the list's energies can be several meV off.", "The runs in the list of orders had another structure, spin state or filling of the orbitals than the ground state, so their energies don't measure the coupling of its spins.", "Its Eu has a moment of about 6 μB, which marks it as trivalent, or nearly so. The real trivalent ion has no moment in its ground state, since its orbital moment, which is left out here, cancels its spin. r²SCAN+rVV10 also puts its one empty majority-spin 4f level at or just above the Fermi level, which closes any real gap or makes it far too narrow.", "The magnetic order is undecided, since the lowest states are too close to rank with confidence. One of them has opposed spins and no net moment, and the values are for another.", "This is the lowest state found from ten collinear starts. The list's distances and energies, per Eu, are from rougher runs with fewer k-points, on one structure close to the final one. With the two compared states relaxed and with the full k-points, the best other state lies 3.7 meV per Eu higher.", "Parallel spins gain 64 meV per Eu on leaving the crystal's symmetry, under which the electrons share a degenerate level's orbitals equally. That comes from filling some of those orbitals rather than others, together with the distortion, and mostly from the filling if the atoms hardly move.", "A distortion to a lower symmetry strains the crystal by up to 0.6% and shifts atoms by up to 0.02 Å, which is averaged out in the structure that is given.", "It is a half-metal, with its gap in the minority spin. r²SCAN puts europium's filled 4f states too high, which often closes a gap, and then makes its magnetic order and spin polarisation unreliable. In that functional the crystal's electrons nearly fill whole bands, so the real one may well be a semiconductor.", "r²SCAN+rVV10 can choose the wrong magnetic order in a metal."]}}